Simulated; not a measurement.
{"material": "amorphous SiO₂/largely crystalline HfO₂ with an oxide layer of 75% Sr and 25% Te", "family": "dipole layers between amorphous silica and largely crystalline hafnia", "design": {"dopant": "Te", "codopant": "Sr", "share": 75}, "added_cations_1e14_per_cm2": {"Sr": 5.44, "Te": 1.81}, "method": "Learned potentials made this structure. NEP89 quenched the two films, and PET-MAD relaxed them, and then, with every mass set to 25 u, melted the middle of the stack at 5000 K, held it at 3200 K for 4.5 ps, cooled it to 1400 K in 9 ps and then to 100 K, and relaxed it. r²SCAN at 500 eV (PAW, Γ point, dipole correction) then relaxed it for up to 12 steps, towards 0.12 eV/Å. Atoms tagged 0 stayed where the potentials put them, and those tagged 2 moved as one body. The undoped stacks' and crystalline oxides' values were calculated beforehand in the DFT code, with the same PAW files. A threshold shift is the vacuum step of a blank, which is the same stack with a layer of HfO₂, less this stack's.", "check_against_measurements": "This method missed its check: for six elements, differences between mean shifts were 0.32 V off, where 0.25 was allowed and predicting no change gives 0.44. That supports a large change's direction, and not its size. The other quantities are unchecked. Measured with Sr alone, in other stacks: the most negative of five caps of unknown dose (Kirsch et al., Applied Physics Letters, 2008), whose shifts were 0.25 to 0.6 V in size (Sivasubramani et al., VLSI Symposium 2007). No measured shift was compared for Te.", "limits": "There is no silicon channel, gate metal or fixed charge, and the layer was put at the interface by hand. The potentials have no explicit long-range electrostatics. PET-MAD's energies favour large dipoles more than r²SCAN's do, so it probably exaggerates differences between layers. The slab's free faces can set its gap. The melt's height is fixed by an assumed volume for each oxide, which the added thickness mostly repeats.", "note": "This is one small glass. Its step scatters from glass to glass by 0.6 to 1.2 V, depending on the layer, so only the mean of many is a prediction. A state's shares are as the DFT code divides it among the atoms, and another division would give other shares.", "zero_of_the_shifts": "The blank only adds HfO₂ to HfO₂, which should shift nothing, yet its vacuum step lies 0.26 ± 0.05 V from that of the stack with no layer, for an unknown cause. So the zero of these shifts is unsure by about that much, and those from the blank were mostly more negative than the measured ones.", "threshold_shift_of_all_cells_V": {"mean": -1.175, "standard_error": 0.09, "cells": 128, "mean_from_the_stack_with_no_layer": -0.911}, "r2SCAN": {"vacuum_step_hafnia_less_silica_eV": -0.735, "slab_gap_eV": 3.715, "highest_filled_state_shares": {"O": 0.94, "Si": 0.0, "Hf": 0.05, "Sr": 0.01, "Te": 0.0}, "lowest_empty_state_shares": {"O": 0.47, "Si": 0.02, "Hf": 0.04, "Sr": 0.02, "Te": 0.44}, "threshold_shift_V": -0.693, "largest_force_left_eV_per_angstrom": 0.076, "dopants": {"Sr": {"effective_coordination_number": 4.78, "oxygen_bond_angstrom": 2.511, "share_of_its_oxygens_on_Si": 0.64, "share_of_its_oxygens_on_Hf": 0.36}, "Te": {"effective_coordination_number": 3.22, "oxygen_bond_angstrom": 1.959, "share_of_its_oxygens_on_Si": 0.5, "share_of_its_oxygens_on_Hf": 0.17}}, "Si_O_Si_bridges": 40, "oxygens_on_one_Si": 16, "O_O_bonds": 0}, "structure_from_the_learned_potentials": {"cell_angstrom": [10.5, 10.5, 29.0], "elements": "O Si Si Si O O O Si O O O Si Si O Si O Si Si Si O Si O O Si O O O Si Si O O O O O Si O O Si O O Si O O O O Si O O Si O O O O Si O Si O O O Si Si O O Si O O O O O O O O O O O O O O O Hf O O O Hf O O O Hf O O Hf O Hf O O O O Hf O O O Hf O O Hf O O Hf Hf Hf O O O Hf O Hf O O O O O Hf Hf Hf Hf O O O Hf Hf O O Hf O O O Hf Hf Hf O Hf O O O O O O O O Sr O Sr O Sr O Sr Sr O Te O Te Sr", "tags": "001111000001101110010001101001100011101001111100110101001111100011011110122121111112121212212111211222211221211221212212121221111222122211212221111111111111111111", "positions_angstrom": [[3.377, 3.662, 5.711], [4.443, 4.417, 6.695], [7.166, 6.577, 8.883], [5.464, 1.523, 15.273], [8.19, 7.352, 9.767], [0.703, 6.587, 11.74], [4.053, 10.207, 8.16], [3.452, 9.07, 7.157], [10.32, 10.194, 5.524], [0.429, 7.787, 6.808], [9.6, 4.135, 7.022], [3.108, 9.984, 11.983], [4.848, 0.215, 9.482], [0.727, 4.237, 5.067], [8.338, 0.641, 15.108], [4.55, 1.798, 9.559], [0.752, 8.038, 11.098], [1.226, 7.245, 8.156], [0.24, 4.218, 8.141], [7.495, 5.293, 14.676], [5.361, 7.169, 6.639], [0.87, 9.965, 7.979], [9.397, 2.346, 5.034], [8.758, 9.37, 12.69], [0.881, 1.166, 9.773], [4.699, 8.564, 6.252], [9.12, 10.327, 9.262], [9.644, 3.925, 5.435], [10.428, 0.563, 8.654], [2.016, 8.989, 11.369], [8.338, 1.879, 10.475], [4.219, 6.012, 6.572], [7.773, 5.666, 7.667], [6.551, 6.678, 5.647], [1.533, 1.954, 10.984], [9.406, 5.178, 16.407], [10.068, 3.765, 9.567], [0.819, 9.331, 6.479], [6.16, 3.004, 15.633], [2.749, 7.837, 7.994], [1.814, 3.294, 5.914], [7.766, 10.129, 11.654], [2.359, 1.014, 12.036], [3.581, 9.465, 13.427], [7.958, 8.054, 13.327], [5.223, 5.571, 11.024], [6.019, 4.172, 6.302], [0.948, 5.666, 8.252], [7.898, 0.324, 10.183], [6.475, 0.122, 9.439], [9.992, 1.498, 7.401], [9.995, 8.852, 11.817], [1.41, 1.772, 5.503], [3.946, 3.259, 9.659], [2.364, 9.515, 6.028], [7.235, 5.285, 6.157], [3.969, 6.532, 11.187], [2.446, 3.163, 10.36], [0.606, 7.882, 9.505], [9.386, 3.07, 10.911], [0.247, 5.56, 15.452], [4.112, 3.984, 8.219], [5.928, 7.349, 8.167], [10.37, 1.303, 5.82], [6.352, 5.543, 9.894], [0.267, 2.61, 11.771], [1.483, 3.366, 7.512], [8.511, 3.951, 11.883], [4.312, 10.085, 10.879], [0.887, 4.355, 14.591], [4.715, 3.982, 10.932], [8.346, 4.826, 5.041], [3.415, 1.808, 18.275], [3.443, 5.428, 22.149], [10.442, 0.177, 22.146], [8.787, 1.513, 20.287], [6.941, 7.956, 21.959], [7.209, 6.685, 18.173], [3.539, 6.697, 14.091], [3.628, 8.069, 19.752], [5.174, 6.819, 20.316], [1.658, 1.653, 20.239], [6.956, 1.281, 18.448], [10.442, 3.954, 23.534], [3.117, 4.384, 18.121], [8.691, 2.66, 23.906], [8.664, 4.066, 20.09], [1.692, 1.291, 22.428], [5.508, 9.13, 19.181], [5.191, 7.913, 23.914], [3.443, 3.953, 23.531], [7.514, 3.952, 17.846], [5.194, 1.29, 22.428], [1.739, 4.286, 20.232], [1.715, 7.151, 20.18], [0.1, 4.397, 18.405], [3.441, 2.702, 21.945], [8.866, 0.39, 18.516], [5.161, 1.5, 20.304], [1.696, 5.101, 23.965], [3.442, 0.175, 22.143], [8.692, 6.546, 22.446], [1.691, 2.66, 23.899], [5.325, 3.97, 19.646], [1.697, 5.7, 18.484], [8.692, 10.357, 23.962], [10.443, 5.43, 22.153], [6.913, 7.819, 19.782], [10.441, 9.21, 23.541], [1.683, 0.63, 18.248], [3.131, 9.822, 18.912], [5.192, 2.659, 23.9], [10.435, 2.706, 21.947], [8.018, 3.734, 15.952], [5.193, 5.1, 23.964], [10.265, 8.157, 19.866], [10.433, 7.957, 21.96], [8.689, 7.914, 23.921], [6.795, 0.798, 14.525], [6.941, 2.704, 21.946], [3.34, 7.095, 18.073], [8.692, 1.293, 22.431], [6.975, 2.857, 19.797], [5.194, 6.542, 22.442], [6.944, 3.952, 23.534], [8.416, 9.207, 19.569], [8.505, 10.432, 16.538], [9.918, 6.667, 14.477], [4.991, 0.489, 18.521], [3.442, 9.209, 23.538], [6.944, 5.429, 22.151], [1.693, 10.356, 23.959], [0.046, 3.016, 19.883], [5.191, 10.355, 23.96], [1.689, 7.914, 23.913], [8.694, 5.102, 23.966], [8.853, 5.456, 18.601], [3.422, 3.173, 19.787], [6.942, 9.208, 23.54], [1.38, 6.24, 16.39], [1.692, 6.543, 22.442], [6.943, 0.175, 22.146], [3.44, 7.953, 21.957], [8.698, 6.745, 20.347], [1.784, 0.181, 16.35], [10.309, 6.934, 18.37], [9.163, 10.33, 13.929], [10.388, 1.756, 18.199], [5.047, 0.56, 16.493], [8.755, 6.267, 11.762], [4.341, 1.944, 14.204], [1.903, 1.89, 14.721], [8.937, 2.162, 15.174], [5.19, 5.345, 17.612], [5.946, 5.688, 12.508], [2.245, 5.197, 12.602], [6.363, 3.209, 12.883], [5.945, 7.451, 14.946], [4.964, 7.515, 13.225], [0.262, 9.786, 18.868], [8.0, 7.108, 15.109], [2.693, 8.368, 15.895]]}, "structure_after_r2SCAN": {"cell_angstrom": [10.5, 10.5, 29.0], "elements": "O Si Si Si O O O Si O O O Si Si O Si O Si Si Si O Si O O Si O O O Si Si O O O O O Si O O Si O O Si O O O O Si O O Si O O O O Si O Si O O O Si Si O O Si O O O O O O O O O O O O O O O Hf O O O Hf O O O Hf O O Hf O Hf O O O O Hf O O O Hf O O Hf O O Hf Hf Hf O O O Hf O Hf O O O O O Hf Hf Hf Hf O O O Hf Hf O O Hf O O O Hf Hf Hf O Hf O O O O O O O O Sr O Sr O Sr O Sr Sr O Te O Te Sr", "tags": "001111000001101110010001101001100011101001111100110101001111100011011110122121111112121212212111211222211221211221212212121221111222122211212221111111111111111111", "positions_angstrom": [[3.377, 3.662, 5.711], [4.443, 4.417, 6.695], [7.17, 6.572, 8.881], [5.751, 1.874, 15.054], [8.158, 7.371, 9.785], [0.754, 6.721, 11.736], [4.053, 10.207, 8.16], [3.452, 9.07, 7.157], [10.32, 10.194, 5.524], [0.429, 7.787, 6.808], [9.6, 4.135, 7.022], [3.171, 10.062, 11.951], [4.846, 0.264, 9.458], [0.727, 4.237, 5.067], [8.611, 0.987, 14.881], [4.489, 1.833, 9.58], [0.807, 8.149, 11.052], [1.226, 7.245, 8.156], [0.24, 4.218, 8.141], [7.906, 5.71, 14.372], [5.361, 7.169, 6.639], [0.87, 9.965, 7.979], [9.397, 2.346, 5.034], [8.873, 9.589, 12.577], [0.91, 1.173, 9.741], [4.699, 8.564, 6.252], [9.099, 10.402, 9.262], [9.644, 3.925, 5.435], [10.428, 0.563, 8.654], [2.092, 9.077, 11.291], [8.268, 1.998, 10.478], [4.219, 6.012, 6.572], [7.773, 5.666, 7.667], [6.551, 6.678, 5.647], [1.528, 1.988, 10.949], [9.657, 5.631, 16.165], [10.081, 3.774, 9.554], [0.819, 9.331, 6.479], [6.463, 3.362, 15.334], [2.749, 7.837, 7.994], [1.814, 3.294, 5.914], [7.758, 10.241, 11.596], [2.421, 1.095, 11.974], [3.636, 9.616, 13.4], [8.101, 8.32, 13.29], [5.241, 5.653, 10.942], [6.019, 4.172, 6.302], [0.948, 5.666, 8.252], [7.872, 0.434, 10.139], [6.47, 0.245, 9.365], [9.992, 1.498, 7.401], [10.061, 9.034, 11.671], [1.41, 1.772, 5.503], [3.903, 3.303, 9.659], [2.364, 9.515, 6.028], [7.235, 5.285, 6.157], [4.042, 6.663, 10.994], [2.395, 3.233, 10.327], [0.603, 7.91, 9.478], [9.405, 3.129, 10.904], [0.531, 5.964, 15.244], [4.112, 3.984, 8.219], [5.928, 7.349, 8.167], [10.37, 1.303, 5.82], [6.387, 5.479, 9.843], [0.244, 2.585, 11.744], [1.483, 3.366, 7.512], [8.594, 4.07, 11.862], [4.399, 10.132, 10.872], [1.034, 4.711, 14.371], [4.655, 4.071, 10.907], [8.346, 4.826, 5.041], [3.768, 2.281, 17.978], [3.808, 5.971, 21.857], [10.807, 0.72, 21.854], [9.155, 2.01, 19.99], [7.307, 8.498, 21.666], [7.556, 7.15, 17.873], [3.732, 6.799, 14.014], [3.981, 8.542, 19.476], [5.535, 7.311, 20.034], [2.015, 2.157, 19.955], [7.307, 1.738, 18.175], [10.808, 4.497, 23.242], [3.479, 4.86, 17.819], [9.056, 3.204, 23.614], [9.004, 4.549, 19.796], [2.057, 1.834, 22.136], [5.854, 9.579, 18.873], [5.557, 8.456, 23.622], [3.808, 4.496, 23.239], [7.839, 4.39, 17.532], [5.559, 1.833, 22.136], [2.097, 4.78, 19.925], [2.064, 7.632, 19.911], [0.437, 4.86, 18.108], [3.806, 3.245, 21.653], [9.22, 0.856, 18.252], [5.516, 2.027, 20.014], [2.061, 5.644, 23.673], [3.807, 0.718, 21.851], [9.058, 7.089, 22.154], [2.057, 3.203, 23.607], [5.686, 4.479, 19.317], [2.045, 6.146, 18.239], [9.058, 10.9, 23.67], [10.808, 5.973, 21.861], [7.266, 8.292, 19.487], [10.807, 9.753, 23.249], [2.041, 1.095, 18.026], [3.485, 10.33, 18.747], [5.558, 3.202, 23.608], [10.8, 3.249, 21.655], [8.298, 4.106, 15.641], [5.558, 5.642, 23.672], [10.617, 8.622, 19.574], [10.799, 8.5, 21.668], [9.055, 8.457, 23.628], [7.066, 1.128, 14.289], [7.306, 3.246, 21.654], [3.648, 7.584, 17.792], [9.057, 1.836, 22.139], [7.312, 3.35, 19.485], [5.56, 7.085, 22.15], [7.309, 4.496, 23.242], [8.766, 9.676, 19.276], [8.807, 10.781, 16.302], [10.239, 7.177, 14.36], [5.336, 0.943, 18.284], [3.808, 9.752, 23.246], [7.31, 5.972, 21.858], [2.059, 10.899, 23.667], [0.384, 3.49, 19.586], [5.556, 10.898, 23.668], [2.055, 8.457, 23.62], [9.059, 5.644, 23.674], [9.188, 5.917, 18.318], [3.797, 3.665, 19.479], [7.308, 9.751, 23.248], [1.7, 6.582, 16.149], [2.058, 7.086, 22.15], [7.308, 0.718, 21.854], [3.805, 8.496, 21.665], [9.05, 7.228, 20.05], [2.092, 0.578, 16.141], [10.656, 7.404, 18.073], [9.386, 10.629, 13.701], [10.747, 2.222, 17.902], [5.371, 0.925, 16.275], [8.83, 6.381, 11.816], [4.606, 2.225, 13.981], [2.153, 2.242, 14.556], [9.22, 2.5, 14.938], [5.493, 5.885, 17.228], [5.971, 5.759, 12.437], [2.432, 5.394, 12.446], [6.45, 3.127, 12.485], [6.134, 7.547, 14.938], [5.213, 7.563, 13.248], [0.611, 10.266, 18.623], [8.354, 7.44, 15.045], [2.848, 8.759, 15.656]]}, "run_times": ["melt and quench of 2 cells with the learned potential PET-MAD, 64 runs (162 atoms): 2,706 to 5,179 s each on 4 vCPUs (AMD EPYC, Intel Xeon).", "r²SCAN relaxation, 128 runs (162 atoms): 121 to 1,333 s each on 16 vCPUs (AMD EPYC, Intel Xeon).", "HSE06 single point, 4 runs (162 atoms): 609 to 1,243 s each on 16 vCPUs (AMD EPYC, Intel Xeon)."]}